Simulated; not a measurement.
{"formula": "ZnGa2Se4", "space_group": "I-4", "property": "relaxed structure and ground state", "method": {"name": "r²SCAN", "program": "dft", "in_general": "The crystal is relaxed with density functional theory in a plane-wave PAW code, using r²SCAN, a meta-GGA functional, with spin. DFT starts from a learned potential's guess (PET-MAD or PET-OMat) where that lies near the starting structure, and from the starting structure too where the guess goes far. A few collinear magnetic orders are tried wherever a moment survives, and the relaxation keeps the starting symmetry unless such an order lowers it. All this is at 0 K, for perfectly ordered crystals, without zero-point energy, spin–orbit coupling, a Hubbard U or long-range dispersion forces."}, "structure": {"cell": {"a": 5.569, "c": 10.929}, "sites": [["Zn", "2a", 0, 0, 0], ["Ga", "2b", 0, 0, 0.5], ["Ga", "2c", 0, 0.5, 0.25], ["Se", "8g", 0.2362, 0.257, 0.6322]], "relaxed_in": "r²SCAN", "starting_structure": "a calculated one from the Materials Project", "before_relaxation": {"space_group": "I-4", "cell": {"a": 5.561, "c": 10.953}, "sites": [["Zn", "2a", 0, 0, 0], ["Ga", "2b", 0, 0, 0.5], ["Ga", "2c", 0, 0.5, 0.25], ["Se", "8g", 0.2357, 0.2572, 0.6322]]}}, "values": {"volume_Å3_per_atom": 24.21, "density_g_per_cm3": 5.1, "formation_energy_eV_per_atom": -0.772, "cohesive_energy_eV_per_atom": 3.24, "band_gap_eV": 2.04, "least_direct_gap_eV": 2.04, "magnetic_order": "none"}, "notes_on_the_results": {"notes": ["Relaxed ZnGa₂Se₄: space group I-4, 7 atoms in the primitive cell, 24.21 Å³ per atom, 5.10 g/cm³", "Neighbours: Zn has 4 Se at 2.47 Å [ZnSe₄ tetrahedron]. Ga1 has 4 Se at 2.42 Å [GaSe₄ tetrahedron]. Ga2 has 4 Se at 2.42 Å [GaSe₄ tetrahedron, angles 106 to 116°]. Se has 2 Ga at 2.42 Å and 1 Zn at 2.47 Å. The shortest Zn–Ga distance is 3.90 Å and Ga–Ga 3.90 Å.", "Formation energy: −0.772 eV per atom, from hcp Zn (space group P6_3/mmc), α-Ga (space group Cmce) and trigonal Se (space group P3_121).", "Magnetism: no moments survive from a start with parallel spins.", "Band gap (r²SCAN): 2.04 eV, direct, at Γ."]}, "run_times": {"this_calculation": ["r²SCAN single point, 2 runs (7 atoms): 12 s (4×4×4 k-mesh, spin-polarised) and 12 s (245 k-points) on 4 vCPUs (AMD EPYC).", "r²SCAN relaxation (7 atoms, 4×4×4 k-mesh, 4 steps): 11 s on 4 vCPUs (AMD EPYC).", "r²SCAN single point with band energies, 2 runs (7 atoms, 4×4×4 k-mesh): 10 s (bands at 28 k-points) and 13 s (bands at 80 k-points) on 4 vCPUs (AMD EPYC).", "Together these used 3.9 vCPU-minutes."]}}